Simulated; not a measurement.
{"formula": "BaCu2(PO4)2", "space_group": "P-1", "property": "magnetic ground state among collinear orders", "method": {"name": "r²SCAN+U (U = 3 eV on Cu)", "program": "dft", "known_error": "It can choose the wrong order, or give one to a crystal that really has none, and on three antiferromagnets of divalent Cu in our tests, r²SCAN with a U made the strongest coupling 1.3 to 1.9 times the measured one. Its competing phases and elements may have used one too. Put on one zero, their energies agreed within 0.13 meV per atom in nine of ten, but about one magnetic run in fifty ended in another state."}, "notes": ["The moments are spins alone, and a site's is that within a sphere whose radius is about 0.4 of its atom's shortest bond.", "A label such as Cu1 counts that element's sites, in the structure's order.", "In our tests on ten oxides and oxychlorides of divalent Cu, the gap in r²SCAN with a U missed measured ones by 0.4 eV on average, and was from 1.0 too narrow to 0.4 too wide."], "caution": "Some of these results are doubtful; see the notes after them.", "values": {"magnetic_order": "ferrimagnetic", "kind_of_order_is_decided_in_this_method": true, "net_moment_μB_per_formula_unit": 0.0, "site_moments_μB": {"Cu1": 0.73, "Cu2": -0.72, "Cu3": -0.74, "Cu4": 0.72, "O2": 0.03, "O3": -0.04, "O6": -0.06, "O7": 0.05, "O10": 0.05, "O11": -0.04, "O13": -0.04, "O14": -0.05, "O15": 0.04}, "list_of_orders": [{"order": "spins opposed in all of the Cu2–Cu4 pairs at 3.43 Å, none of the Cu1–Cu4 pairs at 4.66 Å, none of the Cu2–Cu3 pairs at 4.72 Å and none of the Cu1–Cu3 pairs at 5.84 Å", "energy_meV_per_magnetic_atom": -8.3}, {"order": "the ground state's order (spins opposed in all of the Cu2–Cu4 pairs at 3.43 Å, none of the Cu1–Cu4 pairs at 4.66 Å, none of the Cu2–Cu3 pairs at 4.72 Å and all of the Cu1–Cu3 pairs at 5.84 Å)", "energy_meV_per_magnetic_atom": -8.3}, {"order": "spins opposed in all of the Cu2–Cu4 pairs at 3.43 Å, all of the Cu1–Cu4 pairs at 4.66 Å, none of the Cu2–Cu3 pairs at 4.72 Å and none of the Cu1–Cu3 pairs at 5.84 Å", "energy_meV_per_magnetic_atom": -7.8}, {"order": "parallel spins", "energy_meV_per_magnetic_atom": 0}]}, "structure": {"cell": {"a": 9.244, "b": 9.316, "c": 10.542, "alpha": 106.98, "beta": 101.45, "gamma": 115.34}, "sites": [["Ba", "2i", 0.2296, 0.2531, 0.023], ["Ba", "2i", 0.2602, 0.2574, 0.5028], ["Cu", "2i", 0.0155, 0.6651, 0.3046], ["Cu", "2i", 0.1384, 0.7944, 0.8121], ["Cu", "2i", 0.4126, 0.7435, 0.2097], ["Cu", "2i", 0.468, 0.8098, 0.7001], ["P", "2i", 0.2079, 0.9249, 0.1426], ["P", "2i", 0.2113, 0.9281, 0.6319], ["P", "2i", 0.2892, 0.5545, 0.3649], ["P", "2i", 0.3019, 0.5802, 0.8732], ["O", "2i", 0.0655, 0.7959, 0.1706], ["O", "2i", 0.0601, 0.8444, 0.4903], ["O", "2i", 0.1282, 0.9129, 0.9934], ["O", "2i", 0.1424, 0.3652, 0.3048], ["O", "2i", 0.1417, 0.6023, 0.8429], ["O", "2i", 0.1576, 0.9891, 0.7582], ["O", "2i", 0.2261, 0.3923, 0.7567], ["O", "2i", 0.2351, 0.6862, 0.3525], ["O", "2i", 0.2453, 0.7865, 0.66], ["O", "2i", 0.2887, 0.1195, 0.2503], ["O", "2i", 0.3491, 0.5738, 0.0191], ["O", "2i", 0.3717, 0.9097, 0.1596], ["O", "2i", 0.368, 0.0742, 0.6281], ["O", "2i", 0.4099, 0.5671, 0.2778], ["O", "2i", 0.4006, 0.6098, 0.5208], ["O", "2i", 0.4576, 0.7194, 0.8638]], "relaxed_in": "r²SCAN+U (U = 3 eV on Cu)", "starting_structure": "a calculated one from the Materials Project"}, "ground_state": {"method": "r²SCAN+U", "program": "dft", "energy_above_hull_meV_per_atom": 8}, "notes_on_the_results": {"notes": ["By their coarse meshes of k-points, the list's energies can be several meV off.", "Its opposed Cu moments are equal, as in an antiferromagnet, and it counts as ferrimagnetic only because no symmetry relates their sites. Spins are opposed in all of the Cu2–Cu4 pairs at 3.44 Å and in all of the Cu3–Cu4 pairs at 3.58 Å.", "This is the lowest state found from 46 collinear starts. The list's distances and energies, per Cu, are from rougher runs with fewer k-points, on the structure relaxed from parallel spins. With the two compared states relaxed and with the full k-points, this state lies 9.0 meV per Cu below parallel spins. The list leaves out further states, from −7.8 up.", "The electrons with a U may settle in several states, and this is the lowest that a search found in this cell."]}}